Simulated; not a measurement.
{"formula": "MgCuSn", "space_group": "P-62m", "property": "optical response and colour of a metal", "method": {"name": "r²SCAN", "program": "dft", "known_error": "In our tests on 21 metals, its reflectance near 633 nm missed the measured one by 4 percentage points in the median, but by 19 to 28 in copper, TiN and AuAl₂, and in an earlier test by 38 in VN."}, "notes": ["The spectrum is that of independent particles, without local fields or spin–orbit coupling. The free electrons' damping isn't calculated, but taken as 0.1 eV. The transitions between bands are smeared by 0.1 eV, and their lifetimes, which would smooth peaks and dips, are left out.", "A reflectance is a flat surface's at normal incidence, and the colour is that of its mirror reflection in daylight. They and ε are means over polarisations. The film is free-standing and has that mean ε, and the sunlight is AM1.5G. The sphere is far smaller than the wavelength, and a value for a range is a mean over photon energy. The dip is the lowest clear local minimum from 390 to 750 nm, and its place is only rough.", "r²SCAN puts the filled d bands of Cu too high, so any transitions from them begin too low, in a true metal by some tenths of an eV.", "The lowest plasmon is taken as the first energy at which ε₁ rises through zero with an ε₂ under 2, or under 5 if that zero is sharp. The strongest peak of energy loss can lie far higher. Over 8 eV ε₁ often grazes zero, so the plasmon can be many eV wide, and another zero could have counted. Its energy hasn't been tested against measurement."], "structure": {"cell": {"a": 7.319, "c": 3.603}, "sites": [["Mg", "3f", 0.3838, 0, 0], ["Cu", "1a", 0, 0, 0], ["Cu", "2d", "1/3", "2/3", 0.5], ["Sn", "3g", 0.7194, 0, 0.5]], "relaxed_in": "r²SCAN", "starting_structure": "a calculated one from the Open Quantum Materials Database"}, "values": {"unscreened_plasma_energy_of_free_electrons_eV": 6.21, "least_unscreened_plasma_energy_over_polarisations_eV": 4.92, "polarisation_of_plasmon_and_onset": "along c", "lowest_plasmon_eV": 13.48, "interband_onset_eV": null, "reflectance_percent": {"450 nm": 69, "550 nm": 70, "633 nm": 67, "650 nm": 67}, "permittivity_at_633_nm": {"ε1": -4.9, "ε2": 22}, "dip_in_reflectance": {"wavelength_nm": 660, "reflectance_percent": 67}, "interband_ε2": {"0.5 eV": 70, "0.75 eV": 82, "1 eV": 38, "1.25 eV": 27, "1.5 eV": 25, "2 eV": 21, "3 eV": 16, "5 eV": 4.8}, "plasmonic_quality_−ε1/ε2_at_633_nm": 0.23, "colour_CIELAB": {"L*": 87, "a*": -3, "b*": 0, "C*": 3}, "sunlight_absorbed_by_an_opaque_piece_percent": 28, "daylight_through_a_10_nm_film_percent": 16, "width_of_hyperbolic_range_eV": 0.0, "absorption_of_a_small_sphere_in_water_um2_per_um3": {"400 to 700 nm": 9.9, "700 to 1350 nm": 3.4}, "mean_interband_ε2_from_800_to_2500_nm": 50}, "ground_state": {"method": "r²SCAN", "program": "dft", "energy_above_hull_meV_per_atom": 110, "magnetic_order": "none"}, "notes_on_the_results": {"notes": ["The free electrons' plasma energy is 6.21 eV (4.9 across c and 8.2 along c). The plasmon is given for light polarised along c, where the crystal conducts best. With the transitions between bands, the lowest plasmon lies at 13.48 eV, where that polarisation's ε₁ rises through zero and ε₂, with the free electrons' part, is 0.47.", "Up to 8 eV, the mean ε₂ of the transitions between bands has local peaks of 98 at 0.6 eV and 30 at 2.4 eV. For light polarised along c, the ε₂ of the transitions between bands is already over 1 at 0.3 eV, the lowest energy that is looked at, so no onset is given. A clear window, in which it stays under 1 just above the plasmon, is looked for only where the plasmon lies under 5 eV.", "At 633 nm, by axis, ε is 6.0 + 28i across c and −27 + 9.0i along c. Depending on the polarisation, it reflects 56% across c and 89% along c, a contrast of 33 points.", "The absorption of a small sphere of it in water has no strong, clear peak between 0.5 and 5 eV, but rises to 97 μm² per μm³ by 5 eV. The sphere's plasmon needs ε₁ near −3.5 and a small ε₂.", "From 1.24 eV to 2.35 eV, ε₁ is negative for one polarisation and positive for another. But to count as hyperbolic it has to be larger in size than ε₂ in both, and no such range is 0.05 eV wide. Within that stretch it comes nearest at 2.16 eV, where ε is 9.2 + 31i across c and −20 + 6.0i along c.", "The remaining notes are on the crystal's structure and ground state.", "The crystal lies 110 meV per atom above another structure of this formula, one from the Materials Project in space group F-43m."]}, "run_times": {"this_property": ["r²SCAN single point with independent-particle optics (9 atoms, 432 k-points, 115 bands, k·p interpolation between the k-points): 2.4 min on 4 vCPUs (Intel Xeon)."]}}